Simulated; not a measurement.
{"subject": "Diffusion of one Ti adatom on Mo(100)", "series": ["Adatoms on Mo(100), in which the adatom changes", "Ti adatoms on metals' bcc (100) faces, in which the substrate's metal changes"], "substrate": "The cell has Mo₉₆ and one adatom, in 12.52 × 12.52 Å at 90°, and is 23.3 Å high. It was cut from the bcc crystal (a = 3.130 Å in PBEsol), and its lowest 32 atoms are held. The clean slab was relaxed in each semilocal method, also from one random shake, which found nothing lower by over 0.02 eV. No other reconstruction was tried, whatever the real face does.", "method": {"PBEsol": "Plane-wave PAW in the DFT code, with a cutoff of 420 eV (the middle of a smooth one), 3 × 3 k-points centred on Γ, Gaussian smearing of 0.15 eV extrapolated to zero, and a dipole correction. Sites and saddles were run without spin, unless a test of each found a lower magnetic state. Each site and saddle is converged to 0.03 eV/Å on DFT's own forces, and each saddle's DFT curvature along its path is negative or nearly zero, unless a doubt says otherwise. Forces had an SCF tolerance of 1e-6 eV an atom, which is looser than the default. Each energy had the default, and the program's search for lower electronic states. In a magnetic slab that search keeps the order of the slab's moments.", "r²SCAN+rVV10": "Converged in the same way at its own lattice constant (+0.4%), with a cutoff of 450 eV. Its points began at PBEsol's, and it had no search of its own for other sites or paths.", "RPBE": "Converged in the same way at its own lattice constant (+1.4%), with a cutoff of 420 eV. Its points began at PBEsol's, and it had no search of its own for other sites or paths.", "search": "The learned potential PET-MAD-S v1.6.0 and then PET-OMAD-S v1.0.0, corrected to this case's 56 PBEsol points, proposed the structures. From 9 unlike places it found 3 sites and traced 4 paths between sites, and 4 exchanges with one surface atom, of which DFT followed the lowest if it came within about 0.6 eV of the hops. Every energy here is DFT's, but which sites a saddle joins, and the stability of each point in other directions, rest on that corrected potential. An exchange that DFT didn't follow can still end far below the adatom's lowest site.", "left_out": "The energies have no zero-point or thermal part, and no spin–orbit coupling. The cell is neutral, and the surface has no defects but those named."}, "known_errors": ["Against 87 measured barriers on flat faces, mostly of metals, r²SCAN+rVV10's median error is 26% (0.08 eV), more often too high than too low, which misses our mark of 20%. Between cases that share an adatom or a substrate and differ by over 0.1 eV, it has the right order in 169 of 186 pairs, with a mean error of 47% of the mean difference. The measurements have errors too, and those of different laboratories sometimes differ severalfold. On the 67 that all three have, the median errors are 25% in r²SCAN+rVV10, 26% in PBEsol and 19% in RPBE.", "Against 26 measured adsorption energies of metal atoms, nearly all on metals, r²SCAN+rVV10's median error is 26% (0.53 eV; always guessing the measured median gives 15%), and it binds too strongly in 21. That misses our mark of 10%.", "A harder search from other starts, begun on another potential, was made for 24 random cases of this sort. It changed none of 31 barriers by over 0.03 eV, and 2 more had a value in only one of the searches. Rearranged structures are only met by chance, and it met one over 0.1 eV below the usual search's lowest in 1 of those cases. In one its lowest site was 1.6 eV (20%) higher.", "In 15 random cases on flat metals, two more layers with a finer k-mesh and more vacuum changed barriers by a mean of 0.01 eV (2% of their mean size) and at most 0.03 eV, and adsorption energies by a mean of 0.04 eV (1% or less of their mean size) and at most 0.14 eV. In 1 case the larger cell gave no barrier. In one more the two cells' lowest sites were unlike structures, 2.8 eV apart.", "In 11 random cases on flat metals, a wider cell changed barriers by a mean of 0.01 eV (3% of their mean size) and at most 0.07 eV, and adsorption energies by a mean of 0.04 eV (1% of their mean size) and at most 0.11 eV. In one more the two cells' lowest sites were unlike structures, 1.1 eV apart."], "meanings": "An adsorption energy is from the clean slab and the free atom, and is negative where the atom binds. A barrier for hopping is the highest saddle on the lowest route that was found from the adatom's lowest site to a copy of it, less that site's energy. A structure counts as rearranged, and not as a site, if an atom of the slab has left its place, or if the adatom lies over 2 Å below where it would touch the slab from above (by covalent radii).", "doubts": ["Some of these results are doubtful; see the notes after them."], "energies_eV": {"barrier for hopping, in the easiest direction": {"PBEsol": 0.781, "r²SCAN+rVV10": 0.73, "RPBE": 0.8}, "adsorption energy": {"PBEsol": -6.519, "r²SCAN+rVV10": -5.264, "RPBE": -5.305}}, "agreement_between_methods": ["The barrier for hopping spans 0.070 eV among these 3 methods, or 9% of their mean size.", "The adsorption energy spans 1.255 eV among these 3 methods, or 22% of their mean size.", "They agree on the sign of each energy that more than one of them gives."], "rates_per_second": {"about": "At 25, 100, 250 and 400 °C, for crossing one copy of that saddle from the site that its barrier counts from, by transition-state theory with no tunnelling or recrossing. Every method takes PBEsol's prefactors, which treat the adatom alone, on a held slab, as a quantum harmonic oscillator. The prefactors haven't been checked against measurements, and an error of 0.1 eV in a barrier changes a rate 49-fold at 25 °C and 5.6-fold at 400 °C.", "hopping, in the easiest direction": {"prefactor": "5.1e12, 5.1e12, 5.0e12, 5.0e12 (from vibrations of 4.6, 4.6 and 7.8 THz at the site, and 5.2 and 6.4 THz across the saddle)", "PBEsol": "3.2e-1, 1.4e2, 1.5e5, 7.1e6", "r²SCAN+rVV10": "2.3e0, 7.0e2, 4.6e5, 1.7e7", "RPBE": "1.5e-1, 7.9e1, 9.8e4, 5.1e6", "fastest_over_slowest": "15, 8.8, 4.7, 3.3"}}, "routes_in_PBEsol": {"barrier for hopping, in the easiest direction": "Routes of this height span the whole plane. On the corrected potential one of them has 4 moves, of 1.6, 1.6, 1.6 and 1.6 Å, and advances by (3.1, -3.1) Å."}, "sites_and_saddles_in_PBEsol": {"lowest site": {"place": "0.2 Å from a fourfold hollow", "nearest_neighbours_A": "3 Mo at 2.57, 1 Mo at 2.58, 1 Mo at 2.89", "height_over_the_clean_slab's_outermost_atom_A": 1.43, "most_displaced_atom_of_the_slab": "Mo, by 0.25 Å", "adatom's_Bader_charge_e": 0.55, "adatom's_Hirshfeld_moment_muB": 0.0, "change_in_the_work_function_eV": -0.28, "atoms_around_the_adatom_A": "Ti 0.00 0.00 0.00; Mo -1.52 1.52 -1.41; Mo 1.52 1.52 -1.41; Mo 1.52 -1.53 -1.41; Mo -1.53 -1.53 -1.41; Mo 0.00 0.00 -2.89"}, "saddle of the hop": {"energy_over_the_lowest_site_eV": 0.781, "place": "0.5 Å from a bridge", "nearest_neighbours_A": "2 Mo at 2.31", "height_over_the_clean_slab's_outermost_atom_A": 1.15, "most_displaced_atom_of_the_slab": "Mo, by 0.62 Å", "adatom's_Bader_charge_e": 0.68, "adatom's_Hirshfeld_moment_muB": 0.0, "change_in_the_work_function_eV": -0.12, "adatom's_rough_share_of_the_motion_along_the_path": 0.84, "atoms_around_the_adatom_A": "Ti 0.00 0.00 0.00; Mo -2.00 0.51 -1.02; Mo 2.00 0.53 -1.03; Mo 0.00 -1.07 -2.59; Mo -1.52 -2.42 -1.14; Mo 1.50 -2.43 -1.14; Mo 0.00 1.99 -2.48; Mo 1.50 3.46 -1.15; Mo -1.49 3.48 -1.16"}, "other site 1": {"energy_over_the_lowest_site_eV": 0.712, "place": "a bridge", "nearest_neighbours_A": "2 Mo at 2.25", "height_over_the_clean_slab's_outermost_atom_A": 1.09, "most_displaced_atom_of_the_slab": "Mo, by 0.41 Å", "adatom's_Bader_charge_e": 0.69, "adatom's_Hirshfeld_moment_muB": 0.0, "change_in_the_work_function_eV": -0.08, "atoms_around_the_adatom_A": "Ti 0.00 0.00 0.00; Mo -2.06 -0.01 -0.92; Mo 2.06 0.01 -0.92; Mo 0.00 1.53 -2.46; Mo 0.00 -1.54 -2.46; Mo 1.50 2.91 -1.06; Mo -1.50 -2.91 -1.06; Mo -1.48 2.95 -1.08; Mo 1.48 -2.95 -1.08"}, "other site 2": {"energy_over_the_lowest_site_eV": 0.716, "place": "a bridge", "nearest_neighbours_A": "1 Mo at 2.25, 1 Mo at 2.26", "height_over_the_clean_slab's_outermost_atom_A": 1.09, "most_displaced_atom_of_the_slab": "Mo, by 0.68 Å", "adatom's_Bader_charge_e": 0.69, "adatom's_Hirshfeld_moment_muB": 0.0, "change_in_the_work_function_eV": -0.08, "atoms_around_the_adatom_A": "Ti 0.00 0.00 0.00; Mo -2.06 -0.01 -0.92; Mo 2.06 0.00 -0.91; Mo 0.00 -1.53 -2.47; Mo 0.00 1.54 -2.46; Mo -1.49 -2.92 -1.07; Mo 1.50 2.92 -1.07; Mo 1.48 -2.93 -1.07; Mo -1.49 2.95 -1.08"}}, "clean_surface": {"work_function_eV": {"PBEsol": 4.1, "r²SCAN+rVV10": 4.1, "RPBE": 3.81}, "top_layer's_d_band_centre_from_the_Fermi_level_eV": {"PBEsol": {"Mo": -0.02}}, "largest_Hirshfeld_moment_of_an_atom_muB": {"PBEsol": 0.0, "r²SCAN+rVV10": 0.69, "RPBE": 0.0}}, "free_atom": {"moment_muB": {"PBEsol": 4.0, "r²SCAN+rVV10": 4.0, "RPBE": 3.7}, "note": "Each is that method's lowest state, while the real atom has 2 unpaired electrons (by ASE's table)."}, "notes_on_the_results": {"doubts": ["The clean slab is magnetic in r²SCAN+rVV10 (up to 0.69 μB on an atom), but not in PBEsol and RPBE. That magnetism may be an error of the functional, which its values then carry."]}, "run_times": ["r²SCAN+rVV10 relaxation of a bulk metal in the DFT code (1 atoms): 9 s on 8 vCPUs (AMD EPYC).", "r²SCAN+rVV10 relaxation of a clean slab (96 atoms): 3,451 s on 16 vCPUs (AMD EPYC).", "PBEsol relaxation of a bulk metal in the DFT code (1 atoms): 7 s on 8 vCPUs (AMD EPYC).", "PBEsol relaxation of a clean slab, 2 runs (96 atoms): 278 to 531 s each on 16 vCPUs (AMD EPYC).", "search for sites and paths on the learned potential PET-MAD-S v1.6.0 (97 atoms): 789 s on 8 vCPUs (AMD EPYC).", "PBEsol single points that steer the search in the DFT code, 9 runs (97 atoms): 140 to 700 s each on 16 vCPUs (AMD EPYC, Intel Xeon, Intel Xeon 6975P-C).", "search for sites and paths on the learned potential PET-OMAD-S v1.0.0, corrected to the DFT points so far, 6 runs (97 atoms): 215 to 1,000 s each on 8 vCPUs (AMD EPYC).", "PBEsol points that settle a minimum, and its search for lower states, in the DFT code, 4 runs (97 atoms): 905 to 949 s each on 16 vCPUs (AMD EPYC, Intel Xeon, Intel Xeon 6975P-C).", "PBEsol points that settle a saddle, and its search for lower states, in the DFT code, 3 runs (97 atoms): 1,011 to 1,115 s each on 16 vCPUs (AMD EPYC, Intel Xeon 6975P-C).", "PBEsol single point of a clean slab, with the search for lower states, in the DFT code (96 atoms): 424 s on 16 vCPUs (AMD EPYC).", "PBEsol states of a free atom in the DFT code (1 atoms): 24 s on 8 vCPUs (AMD EPYC).", "PBEsol single points for the adatom's vibrations in the DFT code, 3 runs (97 atoms): 345 to 749 s each on 16 vCPUs (AMD EPYC, Intel Xeon).", "r²SCAN+rVV10 single point of a clean slab, with the search for lower states, in the DFT code (96 atoms): 1,305 s on 16 vCPUs (AMD EPYC).", "r²SCAN+rVV10 states of a free atom in the DFT code (1 atoms): 146 s on 8 vCPUs (AMD EPYC).", "r²SCAN+rVV10 points that settle a minimum, and its search for lower states, in the DFT code (97 atoms): 1,103 s on 32 vCPUs (AMD EPYC).", "r²SCAN+rVV10 points that settle a saddle, and its search for lower states, in the DFT code, 2 runs (97 atoms): 3,474 to 3,795 s each on 32 vCPUs (Intel Xeon).", "RPBE relaxation of a bulk metal in the DFT code (1 atoms): 7 s on 8 vCPUs (AMD EPYC).", "RPBE relaxation of a clean slab, 2 runs (96 atoms): 254 to 824 s each on 16 vCPUs (AMD EPYC).", "RPBE single point of a clean slab, with the search for lower states, in the DFT code (96 atoms): 613 s on 16 vCPUs (AMD EPYC).", "RPBE states of a free atom in the DFT code (1 atoms): 65 s on 8 vCPUs (AMD EPYC).", "RPBE points that settle a minimum, and its search for lower states, in the DFT code (97 atoms): 1,485 s on 16 vCPUs (Intel Xeon).", "RPBE points that settle a saddle, and its search for lower states, in the DFT code, 2 runs (97 atoms): 809 to 2,669 s each on 16 vCPUs (Intel Xeon)."]}